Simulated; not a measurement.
{"formula": "Cs2PtC2", "space_group": "P-3m1", "property": "lattice thermal conductivity", "of": {"temperature_K": 300}, "method": {"name": "the phonons' Boltzmann equation with three-phonon, four-phonon and isotope scattering, and wave-like tunnelling between branches, on forces from r²SCAN", "program": "The DFT code, phono3py 4.13 and FourPhonon 1.3, with our own scripts for the force constants", "known_error": "In our test of r²SCAN near 300 K on 44 crystals that are bonded in three dimensions, it lay typically 13% above single crystals' measured values and 50% above polycrystals', and one in ten was off by a factor of 2."}, "notes": ["The conductivity is a mean over directions, for the perfect lattice as it is at 0 K, whether or not that survives to this temperature.", "The force constants were fitted to the forces in 114 randomly displaced supercells, with Born charges found by perturbation theory with r²SCAN.", "The strongest bonds set the cubic forces' share, which says little of a loosely held atom.", "The carriers' medians are weighted by the heat that each mode carries, and that of the free path needn't be the product of the other two. These medians follow whichever modes still carry the heat, so more scattering can raise them.", "The carriers' speed along a direction is only its part that way, and the figures that name no direction are of the mean.", "Branches are counted from the lowest at each wavevector.", "The phonons' mesh has 2,535 wavevectors, and a listed mode's share of the heat is that of all its equivalent wavevectors together. The modes nearest Γ also stand for the longer waves that the mesh misses, so their shares, and those of the lowest frequencies, depend on the mesh. The four-phonon rates are sampled at random, so the lifetime and share of a mode that is scattered mostly that way can be far off.", "Tunnelling between branches is in the conductivity, and is left out of the shares of the heat and of the medians.", "The grains' walls are taken to scatter every phonon. The values by axis within one grain have the bulk crystal's tunnelling.", "Wavevectors q are in the reciprocal axes of the conventional cell.", "The values leave out spin–orbit coupling.", "The remaining notes are on the crystal's structure and ground state.", "In an intermetallic compound, boride, carbide or silicide of a transition metal, the gap in r²SCAN can be too wide as well as too narrow.", "With spin–orbit coupling a gap in r²SCAN is usually too narrow, so it needn't be nearer the real one than the gap without."], "values": {"conductivity_W_per_m_K": 5.9, "conductivity_by_axis_W_per_m_K": {"a": 1.1, "b": 1.1, "c": 15}, "isotopically_pure_conductivity_W_per_m_K": 5.9, "conductivity_in_100_nm_grains_W_per_m_K": 4.9, "conductivity_by_axis_within_one_100_nm_grain_W_per_m_K": {"a": 0.94, "b": 0.94, "c": 13}, "frequency_below_which_heat_is_carried_in_100_nm_grains_cm-1": {"50%": 120, "90%": 434}, "percent_of_heat_by_the_lowest_three_branches_in_100_nm_grains": 13, "lattice_thermal_diffusivity_mm2_per_s": 5.0, "isochoric_heat_capacity_MJ_per_m3_K": 1.18, "heat_carriers": {"median_free_path_nm": 18, "median_speed_km_per_s": 5.8, "median_lifetime_ps": 3.3, "percent_of_heat_capacity_that_carries_half_the_heat": 5.1}, "heat_carriers_along_the_best_direction": {"median_speed_km_per_s": 6.3, "median_lifetime_ps": 2.8, "percent_of_heat_capacity_that_carries_half_the_heat": 3.1}, "heat_carriers_along_the_worst_direction": {"median_speed_km_per_s": 0.98, "median_lifetime_ps": 6.6, "percent_of_heat_capacity_that_carries_half_the_heat": 2.0}, "frequency_below_which_heat_is_carried_cm-1": {"50%": 88, "90%": 406}, "percent_of_heat_by_frequency_cm-1": {"0 to 50": 35, "50 to 100": 17, "100 to 150": 15, "150 to 200": 9, "200 to 250": 4, "250 to 300": 6, "300 to 350": 4, "350 to 400": 0, "400 to 450": 3, "450 to 500": 3, "over 500": 5}, "percent_of_heat_by_branch": {"1": 4, "2": 3, "3": 7, "4": 20, "5": 8, "6": 1, "7 to 15": 57}, "modes_that_carry_the_most_heat": [{"branch": 4, "at": "q = (4/13, 1/13, 1/15)", "equivalent_wavevectors": 12, "frequency_cm-1": 48, "speed_km_per_s": 8.1, "lifetime_ps": 6.5, "percent_of_heat": 1.2}, {"branch": 4, "at": "q = (2/13, 4/13, 1/15)", "equivalent_wavevectors": 12, "frequency_cm-1": 47, "speed_km_per_s": 7.9, "lifetime_ps": 6.7, "percent_of_heat": 1.2}, {"branch": 4, "at": "q = (1/13, 4/13, 1/15)", "equivalent_wavevectors": 12, "frequency_cm-1": 48, "speed_km_per_s": 8.1, "lifetime_ps": 6.0, "percent_of_heat": 1.1}, {"branch": 4, "at": "q = (5/13, 1/13, 1/15)", "equivalent_wavevectors": 12, "frequency_cm-1": 47, "speed_km_per_s": 7.8, "lifetime_ps": 6.4, "percent_of_heat": 1.1}, {"branch": 4, "at": "q = (1/13, 5/13, 1/15)", "equivalent_wavevectors": 12, "frequency_cm-1": 47, "speed_km_per_s": 8.2, "lifetime_ps": 5.8, "percent_of_heat": 1.1}, {"branch": 4, "at": "q = (3/13, 2/13, 1/15)", "equivalent_wavevectors": 12, "frequency_cm-1": 48, "speed_km_per_s": 7.8, "lifetime_ps": 6.2, "percent_of_heat": 1.1}, {"branch": 4, "at": "q = (3/13, 3/13, 1/15)", "equivalent_wavevectors": 12, "frequency_cm-1": 47, "speed_km_per_s": 7.6, "lifetime_ps": 6.6, "percent_of_heat": 1.1}, {"branch": 4, "at": "q = (4/13, 2/13, 1/15)", "equivalent_wavevectors": 12, "frequency_cm-1": 47, "speed_km_per_s": 7.5, "lifetime_ps": 6.7, "percent_of_heat": 1.1}], "heat_capacity_weighted_anharmonic_linewidth_percent_of_frequency": 2.7, "cubic_forces_at_classical_thermal_displacements_percent_of_harmonic": 19, "four_phonon_percent_of_heat_carrying_phonons_scattering": 20, "tunnelling_percent_of_conductivity": 3}, "structure": {"cell": {"a": 5.69, "c": 5.216}, "sites": [["Cs", "2d", "1/3", "2/3", 0.2757], ["Pt", "1a", 0, 0, 0], ["C", "2c", 0, 0, 0.3786]], "relaxed_in": "r²SCAN", "starting_structure": "a measured one from the Crystallography Open Database"}, "ground_state": {"method": "r²SCAN", "program": "dft", "energy_above_hull_meV_per_atom": 0, "magnetic_order": "none"}, "notes_on_the_results": {"notes": ["The conductivity would be 10% lower in the relaxation-time approximation.", "Tunnelling isn't calculated again for the mean values with one isotope of each element and in grains, but is held at 0.17 W/(m K).", "No value is given without four-phonon scattering, since it came out over three times as high or unphysical, as can happen where a mode has almost no three-phonon decay on the mesh.", "By the fitted force constants, the lowest optical mode at Γ is 28 cm⁻¹, moving the atoms mostly along c, with 49% of its kinetic energy on Pt and 45% on Cs; and the lowest mode of the waves that double the cell, at M, is 20 cm⁻¹, moving the atoms mostly along c, with 87% of its kinetic energy on Pt and 11% on C. Under 40 cm⁻¹ the fit can be off by tens of cm⁻¹, and can hide a weak instability.", "A separate calculation of its harmonic spectrum, by frozen waves, found no imaginary mode at its own wavevectors."]}, "run_times": {"this_property": ["Drawing of randomly displaced supercells: 1 s on 4 vCPUs (Intel Xeon).", "r²SCAN single point, 90 runs: from 14 s (20 atoms, 12 k-points) to 34 s (30 atoms, 2×2×2 k-mesh) on 4 vCPUs (AMD EPYC), summing to 36 min.", "r²SCAN single point, 28 runs: from 10 s (30 atoms, 12 k-points) to 21 s (30 atoms, 24 k-points) on 16 vCPUs (AMD EPYC), summing to 6.1 min.", "r²SCAN DFPT permittivity and Born charges with their ground state (5 atoms, 180 k-points, 9×9×9 k-mesh for the density and further k-points of its own for the field's response): 22 s on 16 vCPUs (AMD EPYC).", "phono3py and FourPhonon, phonon Boltzmann transport with three-phonon scattering and randomly sampled four-phonon processes, after a fit of force constants to given forces (5 atoms, 2,535 three-phonon q-points): 2.8 min on 16 vCPUs (Intel Xeon).", "Together these used 4.9 vCPU-hours."]}}